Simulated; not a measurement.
{"formula": "Ag2Sc2TiS6", "space_group": "P-31m", "property": "large polarons", "method": {"name": "r²SCAN, by Fröhlich's model and Feynman's solution of it, from the band masses, the Born charges and the vibrations at Γ", "program": "dft", "known_error": "In our tests on six simple semiconductors and halides, the electrons' coupling lay within 20% of the value that follows from measurements in five (listed by Devreese, arXiv:cond-mat/0004497) and was half of it in CuCl (whose measured phonon we took from memory), and holes, edges of d or f bands and compounds of Pb, Bi or Po weren't tested."}, "notes": ["Masses are in electron masses, at the polar phonons' energy from each band edge, and α is the Fröhlich coupling. The model leaves out short-range forces, which can trap a carrier whatever its α.", "The remaining notes are on the crystal's structure and ground state.", "r²SCAN puts Cu's and Ag's filled d levels too high, so such a compound's gap is typically 0.6 to 1.1 eV too narrow, and can close."], "caution": "Some of these results are doubtful; see the notes after them.", "values": {"electron_frohlich_coupling": 0.982, "electron_polaron_binding_meV": 36, "electron_polaron_mass_m_e": 0.83, "hole_frohlich_coupling": 0.731, "hole_polaron_binding_meV": 26, "hole_polaron_mass_m_e": 0.49, "mean_longitudinal_polar_phonon_meV": 36}, "structure": {"cell": {"a": 6.267, "c": 6.348}, "sites": [["Ag", "2c", "1/3", "2/3", 0], ["Sc", "2d", "1/3", "2/3", 0.5], ["Ti", "1b", 0, 0, 0.5], ["S", "6k", 0.3187, 0, 0.2746]], "relaxed_in": "r²SCAN", "starting_structure": "a calculated one from the Alexandria database"}, "ground_state": {"method": "r²SCAN", "program": "dft", "energy_above_hull_meV_per_atom": 18, "magnetic_order": "none"}, "notes_on_the_results": {"notes": ["ε∞ is 11.44 and ε₀ is 35.1, and 1/ε∞ − 1/ε₀, as a mean over directions, is 0.0571. The longitudinal polar modes that screen most lie between 24 and 47 meV.", "Electrons, at L: the conductivity mass is 0.68, and α uses ⟨√m⟩² = 0.75. Summed over the polar modes, α is 0.98, and with a mean phonon of 36 meV the length √(ħ/2mω) is 11.9 Å. The polaron is bound by 35.7 meV, and its mass is 0.83. With the band's anisotropy, the coupling is taken to add to the polaron's mass as α = 1.11 would in a round band. By direction and band, the masses run from about 0.41 to 1.7 or more, so one mass stands for them only roughly.", "Holes, at A: the conductivity mass is 0.42, and α uses ⟨√m⟩² = 0.42, over 2 bands. Summed over the polar modes, α is 0.73, and with a mean phonon of 36 meV the length √(ħ/2mω) is 16.0 Å. The polaron is bound by 26.3 meV, and its mass is 0.49. By direction and band, the masses run from about 0.19 to 1.0 or more, so one mass stands for them only roughly. Another valley at M, 0.11 eV further from the gap, is left out.", "With so narrow a calculated gap, ε∞ and a light band's mass can be far off, and the polarons' values with them."]}, "run_times": {"this_property": ["r²SCAN DFPT Γ-point phonons, permittivity and Born charges with their ground state (11 atoms, 5×5×5 k-mesh, further k-points of its own for the field's response): 69 s on 16 vCPUs (Intel Xeon).", "r²SCAN single point with band energies (11 atoms, 5×5×5 k-mesh, bands at 98 k-points): 9 s on 16 vCPUs (Intel Xeon).", "r²SCAN single point with band energies, 4 runs (11 atoms, 5×5×5 k-mesh): from 20 s (bands at 19 k-points) to 28 s (bands at 56 k-points) on 4 vCPUs (Intel Xeon), summing to 92 s.", "Together these used 27 vCPU-minutes."]}}